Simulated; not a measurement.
{"material": "amorphous SiO₂/largely crystalline HfO₂ with an oxide layer of 75% Nb and 25% B", "family": "dipole layers between amorphous silica and largely crystalline hafnia", "design": {"dopant": "Nb", "codopant": "B", "share": 25}, "added_cations_1e14_per_cm2": {"B": 1.81, "Nb": 5.44}, "method": "Learned potentials made this structure. NEP89 quenched the two films, and PET-MAD relaxed them, and then, with every mass set to 25 u, melted the middle of the stack at 5000 K, held it at 3200 K for 4.5 ps, cooled it to 1400 K in 9 ps and then to 100 K, and relaxed it. r²SCAN at 500 eV (PAW, Γ point, dipole correction) then relaxed it for up to 12 steps, towards 0.12 eV/Å. Atoms tagged 0 stayed where the potentials put them, and those tagged 2 moved as one body. The undoped stacks' and crystalline oxides' values were calculated beforehand in the DFT code, with the same PAW files. A threshold shift is the vacuum step of a blank, which is the same stack with a layer of HfO₂, less this stack's.", "check_against_measurements": "This method missed its check: for six elements, differences between mean shifts were 0.32 V off, where 0.25 was allowed and predicting no change gives 0.44. That supports a large change's direction, and not its size. The other quantities are unchecked. No measured shift was compared for B. No measured shift was compared for Nb.", "limits": "There is no silicon channel, gate metal or fixed charge, and the layer was put at the interface by hand. The potentials have no explicit long-range electrostatics. PET-MAD's energies favour large dipoles more than r²SCAN's do, so it probably exaggerates differences between layers. The slab's free faces can set its gap. The melt's height is fixed by an assumed volume for each oxide, which the added thickness mostly repeats.", "note": "This is one small glass. Its step scatters from glass to glass by 0.6 to 1.2 V, depending on the layer, so only the mean of many is a prediction. A state's shares are as the DFT code divides it among the atoms, and another division would give other shares.", "zero_of_the_shifts": "The blank only adds HfO₂ to HfO₂, which should shift nothing, yet its vacuum step lies 0.26 ± 0.05 V from that of the stack with no layer, for an unknown cause. So the zero of these shifts is unsure by about that much, and those from the blank were mostly more negative than the measured ones. This layer's mean shift is negative from the blank and positive from the stack with no layer, so the calculation doesn't show which way it moves a threshold.", "threshold_shift_of_all_cells_V": {"mean": -0.247, "standard_error": 0.063, "cells": 122, "mean_from_the_stack_with_no_layer": 0.011}, "left_out_of_the_mean_because": "the gap was under 0.2 eV", "r2SCAN": {"vacuum_step_hafnia_less_silica_eV": -3.996, "slab_gap_eV": 0.027, "highest_filled_state_shares": {"O": 0.94, "Si": 0.06, "Hf": 0.0, "Nb": 0.0, "B": 0.0}, "lowest_empty_state_shares": {"O": 0.28, "Si": 0.0, "Hf": 0.03, "Nb": 0.69, "B": 0.0}, "threshold_shift_V": 2.336, "largest_force_left_eV_per_angstrom": 0.111, "dopants": {"B": {"effective_coordination_number": 2.96, "oxygen_bond_angstrom": 1.384, "share_of_its_oxygens_on_Si": 0.0, "share_of_its_oxygens_on_Hf": 0.4}, "Nb": {"effective_coordination_number": 5.15, "oxygen_bond_angstrom": 1.958, "share_of_its_oxygens_on_Si": 0.04, "share_of_its_oxygens_on_Hf": 0.69}}, "Si_O_Si_bridges": 47, "oxygens_on_one_Si": 2, "O_O_bonds": 0}, "structure_from_the_learned_potentials": {"cell_angstrom": [10.5, 10.5, 30.0], "elements": "O O O O O O Si O O O O Si O Si O O O O O O Si Si O O O Si O O Si Si O O Si O O O Si Si O O O Si O Si O Si O O O O O Si Si Si O O Si Si O Si O Si O Si O O O Si O O O Si O Hf Hf O O Hf O Hf Hf O O Hf O O Hf O O O O O Hf Hf Hf O O O O O O Hf O Hf O O O Hf O Hf O Hf Hf Hf O O Hf O O O O O O Hf O O O O O O O O Hf O O O Hf Hf O O Hf Hf O O Nb O O Nb O O O O O O Nb Nb O O O B O B O O Nb O O O O Nb", "tags": "01110010100100101010101110010100001011001011010001100111001001001101110112221122112222222111111122212222122211122111112121111222112112212122211111111111111111111111111111", "positions_angstrom": [[5.513, 0.102, 5.76], [9.538, 0.553, 9.928], [1.293, 5.156, 10.36], [6.26, 7.136, 10.51], [1.048, 9.253, 6.524], [4.401, 6.578, 8.649], [4.285, 3.64, 9.828], [0.268, 1.223, 5.719], [3.176, 0.538, 16.454], [9.171, 1.807, 7.705], [7.974, 6.078, 5.591], [4.369, 2.202, 12.429], [6.774, 4.021, 6.57], [9.333, 6.546, 8.333], [8.062, 0.379, 12.179], [2.059, 8.61, 8.838], [9.627, 8.884, 11.488], [5.366, 3.629, 8.651], [9.3, 6.726, 9.955], [2.837, 3.448, 9.211], [5.112, 7.695, 9.545], [8.251, 4.642, 6.37], [4.409, 4.987, 10.746], [7.965, 7.007, 12.358], [3.824, 8.572, 15.096], [6.03, 10.327, 8.774], [4.247, 4.987, 6.606], [6.283, 0.123, 10.334], [10.263, 1.562, 8.858], [2.502, 8.775, 10.364], [8.074, 7.434, 7.778], [4.642, 2.486, 6.352], [9.298, 1.867, 6.085], [9.106, 3.44, 5.648], [0.191, 0.809, 12.235], [2.879, 0.58, 6.259], [6.492, 0.013, 11.942], [1.435, 6.133, 11.616], [4.71, 0.629, 8.234], [7.489, 8.835, 5.664], [7.656, 7.865, 15.724], [4.408, 0.924, 6.644], [1.782, 7.647, 11.22], [1.768, 0.432, 12.41], [7.22, 0.104, 7.721], [4.223, 5.254, 12.318], [5.75, 8.758, 8.537], [9.016, 5.047, 7.759], [2.831, 7.26, 6.703], [2.85, 1.654, 12.714], [2.22, 10.219, 11.022], [1.318, 0.357, 6.64], [1.547, 7.996, 7.43], [1.323, 4.04, 9.152], [2.66, 5.626, 12.599], [1.098, 4.511, 7.668], [7.268, 7.373, 6.345], [4.265, 6.544, 7.027], [5.511, 1.065, 12.76], [5.257, 3.793, 7.038], [1.049, 0.831, 8.177], [6.414, 7.398, 12.097], [5.643, 7.14, 6.384], [7.098, 10.354, 6.109], [4.578, 2.428, 10.852], [4.084, 8.491, 10.502], [0.276, 7.023, 7.713], [9.486, 0.02, 11.451], [5.306, 6.391, 12.821], [0.272, 2.873, 9.647], [8.124, 0.929, 5.447], [9.336, 7.266, 11.496], [1.072, 1.651, 18.572], [0.416, 1.848, 24.122], [0.417, 7.102, 24.12], [5.669, 3.001, 24.544], [9.136, 9.94, 20.805], [5.643, 3.386, 19.297], [9.17, 8.252, 24.545], [9.168, 9.687, 23.016], [2.276, 9.603, 15.525], [2.219, 8.253, 17.085], [2.162, 8.25, 24.546], [7.416, 7.104, 24.125], [7.416, 0.598, 22.536], [3.916, 0.598, 22.534], [2.167, 4.436, 23.024], [5.667, 8.252, 24.553], [9.167, 5.81, 24.494], [5.651, 1.938, 20.737], [6.204, 8.982, 12.469], [0.309, 7.28, 18.947], [2.161, 8.555, 19.166], [0.379, 5.878, 20.436], [7.455, 0.856, 20.359], [9.117, 7.232, 20.736], [7.42, 3.324, 22.729], [3.917, 5.849, 22.538], [0.42, 5.841, 22.541], [8.749, 0.372, 15.984], [0.418, 3.315, 22.731], [3.916, 7.1, 24.125], [5.664, 0.56, 24.49], [2.166, 9.685, 23.015], [7.537, 7.296, 18.727], [0.417, 8.565, 22.722], [2.17, 5.808, 24.495], [5.668, 4.441, 23.019], [3.778, 4.481, 19.008], [3.959, 0.726, 20.441], [5.657, 7.172, 20.626], [5.666, 9.689, 23.021], [9.17, 4.439, 23.022], [7.414, 6.036, 20.44], [5.612, 4.695, 20.896], [5.695, 8.619, 17.173], [0.466, 0.762, 20.404], [5.744, 9.946, 20.833], [2.165, 2.997, 24.552], [4.081, 1.944, 18.694], [3.917, 3.323, 22.734], [4.593, 3.797, 13.073], [2.138, 4.682, 20.863], [3.884, 6.005, 20.431], [2.256, 2.06, 20.612], [9.166, 0.558, 24.489], [3.918, 8.572, 22.736], [0.416, 0.591, 22.537], [7.272, 2.194, 18.856], [9.189, 8.822, 17.419], [7.416, 5.85, 22.541], [7.391, 9.887, 18.802], [5.647, 8.613, 19.222], [9.167, 3.0, 24.549], [5.665, 5.81, 24.493], [8.946, 5.232, 17.22], [7.417, 1.854, 24.118], [4.116, 7.358, 16.602], [7.416, 8.572, 22.734], [2.165, 0.555, 24.487], [3.916, 1.85, 24.12], [8.94, 3.494, 18.724], [2.192, 9.971, 20.875], [9.125, 4.705, 20.771], [7.515, 6.187, 16.685], [3.909, 9.756, 19.045], [6.942, 5.027, 15.164], [5.196, 4.415, 15.549], [2.066, 3.0, 17.095], [5.489, 3.413, 17.19], [10.462, 6.371, 12.286], [2.179, 7.165, 20.62], [3.939, 7.269, 18.744], [3.823, 5.632, 15.452], [4.687, 1.584, 16.732], [7.562, 9.525, 16.721], [6.159, 0.552, 16.538], [4.576, 2.572, 15.15], [0.565, 1.09, 16.292], [1.252, 1.916, 17.22], [9.332, 2.43, 17.092], [9.662, 1.302, 16.43], [0.43, 9.734, 19.08], [0.49, 4.26, 19.03], [9.328, 8.529, 19.283], [1.764, 9.951, 13.69], [9.33, 1.955, 20.197], [5.652, 5.925, 17.063], [7.244, 4.668, 18.954], [2.19, 3.34, 19.15]]}, "structure_after_r2SCAN": {"cell_angstrom": [10.5, 10.5, 30.0], "elements": "O O O O O O Si O O O O Si O Si O O O O O O Si Si O O O Si O O Si Si O O Si O O O Si Si O O O Si O Si O Si O O O O O Si Si Si O O Si Si O Si O Si O Si O O O Si O O O Si O Hf Hf O O Hf O Hf Hf O O Hf O O Hf O O O O O Hf Hf Hf O O O O O O Hf O Hf O O O Hf O Hf O Hf Hf Hf O O Hf O O O O O O Hf O O O O O O O O Hf O O O Hf Hf O O Hf Hf O O Nb O O Nb O O O O O O Nb Nb O O O B O B O O Nb O O O O Nb", "tags": "01110010100100101010101110010100001011001011010001100111001001001101110112221122112222222111111122212222122211122111112121111222112112212122211111111111111111111111111111", "positions_angstrom": [[5.513, 0.102, 5.76], [9.586, 0.532, 9.96], [1.311, 5.104, 10.387], [6.27, 7.06, 10.494], [1.048, 9.253, 6.524], [4.401, 6.578, 8.649], [4.284, 3.569, 9.82], [0.268, 1.223, 5.719], [3.092, -0.316, 16.338], [9.171, 1.807, 7.705], [7.974, 6.078, 5.591], [4.373, 2.028, 12.385], [6.774, 4.021, 6.57], [9.333, 6.546, 8.333], [8.098, 0.275, 12.199], [2.059, 8.61, 8.838], [9.67, 8.812, 11.493], [5.366, 3.629, 8.651], [9.328, 6.675, 9.962], [2.837, 3.448, 9.211], [5.14, 7.678, 9.534], [8.251, 4.642, 6.37], [4.464, 4.868, 10.801], [8.014, 6.904, 12.346], [3.706, 7.772, 14.879], [6.03, 10.327, 8.774], [4.247, 4.987, 6.606], [6.334, 0.065, 10.333], [10.263, 1.562, 8.858], [2.543, 8.718, 10.346], [8.074, 7.434, 7.778], [4.642, 2.486, 6.352], [9.298, 1.867, 6.085], [9.106, 3.44, 5.648], [0.222, 0.657, 12.326], [2.879, 0.58, 6.259], [6.543, -0.107, 11.924], [1.498, 6.068, 11.624], [4.71, 0.629, 8.234], [7.489, 8.835, 5.664], [7.678, 6.956, 15.679], [4.408, 0.924, 6.644], [1.877, 7.573, 11.231], [1.805, 0.301, 12.393], [7.22, 0.104, 7.721], [4.274, 5.133, 12.358], [5.75, 8.758, 8.537], [9.016, 5.047, 7.759], [2.831, 7.26, 6.703], [2.846, 1.543, 12.677], [2.215, 10.161, 10.974], [1.318, 0.357, 6.64], [1.547, 7.996, 7.43], [1.314, 4.017, 9.138], [2.717, 5.535, 12.627], [1.074, 4.49, 7.676], [7.268, 7.373, 6.345], [4.265, 6.544, 7.027], [5.529, 0.919, 12.716], [5.257, 3.793, 7.038], [1.049, 0.831, 8.177], [6.46, 7.278, 12.076], [5.643, 7.14, 6.384], [7.098, 10.354, 6.109], [4.573, 2.332, 10.831], [4.128, 8.475, 10.511], [0.276, 7.023, 7.713], [9.524, -0.053, 11.457], [5.395, 6.24, 12.841], [0.27, 2.856, 9.67], [8.124, 0.929, 5.447], [9.388, 7.198, 11.494], [1.108, 0.68, 18.404], [0.381, 0.88, 23.944], [0.381, 6.135, 23.943], [5.634, 2.033, 24.366], [9.059, 8.955, 20.616], [5.608, 2.494, 19.084], [9.135, 7.284, 24.367], [9.132, 8.72, 22.839], [2.179, 8.846, 15.292], [2.183, 7.475, 16.931], [2.126, 7.282, 24.369], [7.381, 6.136, 23.948], [7.38, -0.37, 22.358], [3.88, -0.37, 22.356], [2.131, 3.469, 22.846], [5.632, 7.284, 24.375], [9.132, 4.842, 24.316], [5.617, 1.008, 20.53], [6.25, 8.863, 12.465], [0.292, 6.323, 18.751], [2.157, 7.647, 18.991], [0.365, 4.928, 20.256], [7.418, -0.041, 20.158], [9.144, 6.226, 20.616], [7.384, 2.357, 22.551], [3.881, 4.882, 22.361], [0.384, 4.873, 22.363], [8.667, -0.461, 15.806], [0.383, 2.347, 22.554], [3.88, 6.132, 23.947], [5.628, -0.408, 24.313], [2.13, 8.717, 22.838], [7.512, 6.553, 18.722], [0.381, 7.597, 22.544], [2.134, 4.84, 24.317], [5.633, 3.473, 22.842], [3.727, 3.597, 18.83], [3.933, -0.189, 20.256], [5.599, 6.243, 20.474], [5.631, 8.721, 22.843], [9.135, 3.471, 22.845], [7.368, 5.145, 20.276], [5.586, 3.746, 20.722], [5.635, 7.788, 16.984], [0.448, -0.161, 20.223], [5.69, 8.997, 20.698], [2.129, 2.029, 24.374], [4.034, 1.073, 18.512], [3.882, 2.355, 22.557], [4.62, 3.615, 13.132], [2.118, 3.723, 20.703], [3.852, 5.093, 20.253], [2.226, 1.13, 20.458], [9.13, -0.41, 24.311], [3.882, 7.604, 22.558], [0.38, -0.377, 22.359], [7.273, 1.4, 18.722], [9.067, 8.102, 17.385], [7.38, 4.883, 22.363], [7.127, 9.182, 18.565], [5.619, 7.715, 19.055], [9.132, 2.032, 24.371], [5.629, 4.842, 24.316], [8.983, 4.358, 17.131], [7.382, 0.886, 23.94], [4.03, 6.587, 16.401], [7.38, 7.604, 22.556], [2.13, -0.412, 24.31], [3.88, 0.882, 23.942], [8.902, 2.675, 18.524], [2.18, 9.027, 20.72], [9.062, 3.73, 20.56], [7.506, 5.242, 16.481], [3.875, 8.864, 18.875], [6.948, 4.125, 15.018], [5.098, 3.667, 15.347], [2.009, 2.097, 16.935], [5.391, 2.593, 16.983], [10.535, 6.349, 12.321], [2.136, 6.213, 20.443], [3.908, 6.37, 18.57], [3.686, 4.848, 15.365], [4.584, 0.798, 16.465], [7.452, 8.714, 16.564], [6.03, -0.244, 16.248], [4.433, 1.862, 14.919], [0.511, 0.174, 16.129], [1.23, 0.978, 17.049], [9.326, 1.542, 16.959], [9.61, 0.419, 16.266], [0.43, 8.788, 18.957], [0.482, 3.322, 18.875], [9.352, 7.556, 19.15], [1.943, 9.736, 13.604], [9.31, 0.976, 20.017], [5.627, 5.149, 16.831], [7.147, 3.887, 18.699], [2.184, 2.403, 18.972]]}, "run_times": ["melt and quench of 2 cells with the learned potential PET-MAD, 64 runs (170 atoms): 2,084 to 5,626 s each on 4 vCPUs (AMD EPYC, Intel Xeon).", "r²SCAN relaxation, 126 runs (170 atoms): 123 to 1,141 s each on 16 vCPUs (AMD EPYC, Intel Xeon).", "HSE06 single point, 4 runs (170 atoms): 560 to 1,243 s each on 16 vCPUs (Intel Xeon)."]}